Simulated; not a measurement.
{"formula": "CaLaAl3O7", "space_group": "Cmm2", "property": "surface energy and band edges", "of": {"face": "(1 1 0)", "terminations": ["AlO, with O at 0.44 Å beneath it as cut", "LaO, with CaO at 1.37 Å beneath it as cut"]}, "method": {"name": "r²SCAN on a slab", "program": "dft"}, "notes": ["The slab's two sides differ, so its energy and stress are their means, and any pair of numbers is in the order of the terminations.", "The slab is bare and stoichiometric. A learned potential (PET-OMat) chose its cut.", "The remaining notes are on the crystal's structure and ground state.", "The gap in r²SCAN is typically 20 to 30% too narrow, by our tests."], "caution": "Some of these results are doubtful; see the notes after them.", "structure": {"cell": {"a": 10.894, "b": 11.169, "c": 5.151}, "sites": [["Ca", "4d", 0.1588, 0, 0], ["La", "4e", 0, 0.3353, 0.0237], ["Al", "4c", 0.25, 0.25, 0.5251], ["Al", "4d", 0.3523, 0, 0.5559], ["Al", "4e", 0, 0.1396, 0.4767], ["O", "2a", 0, 0, 0.3288], ["O", "2b", 0, 0.5, 0.6917], ["O", "4d", 0.3586, 0, 0.2191], ["O", "4e", 0, 0.1406, 0.813], ["O", "8f", 0.1238, 0.2151, 0.3284], ["O", "8f", 0.2126, 0.3755, 0.7154]], "relaxed_in": "r²SCAN", "starting_structure": "a calculated one from the Alexandria database", "slab": {"atoms": 72, "thickness_A": 23.4, "surface_cell": {"a": 5.15, "b": 7.8, "gamma": 90.0}}}, "values": {"mean_surface_energy_J_per_m2": null, "ionisation_energy_eV": null, "electron_affinity_eV": null}, "ground_state": {"method": "r²SCAN", "program": "dft", "energy_above_hull_meV_per_atom": 13, "magnetic_order": "none"}, "notes_on_the_results": {"notes": ["Those differ slightly, which adds to the error of any difference between the runs, and can by itself fail a check.", "As cut, the slab has an electric field inside, from a polar cut or from charge that passes between its sides, and it wasn't relaxed. Another termination of this face needn't have one. Such a field tilts a slab's levels, and makes its energy depend on its thickness. So its figures are unreliable, and none is given as a value.", "The cut breaks 10.0 La–O (2.51 to 2.84 Å), 5.0 Al–O (1.75 to 1.76 Å) and 5.0 Ca–O (2.45 to 2.46 Å) bonds per nm², for the two new faces together."], "on_the_method": {"known_error": "None applies, since it gives no value."}}, "run_times": {"this_property": ["The learned potential PET-OMat, first guess at the structure, which DFT may not use (24 atoms): 12 s on 4 vCPUs (AMD EPYC).", "The learned potential PET-OMat, screening and relaxations of candidate slabs, 6 runs (at most 128 atoms): from 1.8 min (1 face) to 14 min (14 faces) on 16 vCPUs, summing to 34 min.", "r²SCAN single point, 24 runs: from 11 s (48 atoms, 32 k-points) to 6.5 min (144 atoms, 44 k-points, cell with vacuum) on 16 vCPUs, summing to 32 min.", "r²SCAN single point, 6 runs: from 16 s (24 atoms, 45 k-points) to 50 s (48 atoms, 20 k-points) on 4 vCPUs (Intel Xeon), summing to 3.0 min.", "r²SCAN relaxation in a fixed cell, 6 runs (cell with vacuum): from 19 s (48 atoms, 8 k-points, 6 steps) to 2.9 min (144 atoms, 4 k-points, 7 steps) on 16 vCPUs, summing to 6.5 min.", "r²SCAN single point with band energies, 3 runs (cell with vacuum): from 37 s (72 atoms, 8 k-points, bands at 18 k-points) to 4.2 min (144 atoms, 4 k-points, bands at 12 k-points) on 16 vCPUs, summing to 6.2 min.", "r²SCAN single point with band energies, 2 runs (24 atoms, bands at 1 k-point): 13 s (16 k-points) and 22 s (36 k-points) on 4 vCPUs (Intel Xeon).", "HSE06 single point with band energies (24 atoms, 16 k-points, bands at 1 k-point): 24 s on 16 vCPUs (AMD EPYC).", "HSE06 single point (96 atoms, 4 k-points, cell with vacuum): 2.8 min on 16 vCPUs (AMD EPYC).", "r²SCAN single point, 2 runs (72 atoms, cell with vacuum): 73 s (9 k-points) and 8.3 min (49 k-points) on 16 vCPUs.", "Together these used 25 vCPU-hours.", "These runs were for 8 cuts of its faces together."]}}